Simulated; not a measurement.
{"film": "Mo", "face": "Mo(110)", "precursor": "MoCp(CO)2(NO)", "co_reactants": ["NH3"], "abbreviations": {"CpH": "cyclopentadiene, C5H6", "Cp": "cyclopentadienyl, C5H5"}, "about": "A calculated cycle of thermal atomic layer deposition (ALD), in growth on one face of the film itself, so it says nothing of nucleation on another material. Its values are calculated, and use a measurement only where they say so. The precursor and the process may never have been tried, and volatility wasn't calculated. * marks an adsorbed species, (g) a gas and (s) a solid. Formulas show which atoms are joined, and no multiple bonds.", "caveat": "In rev-vdW-DF2's tests of this slab with Cl, CO and an adatom, a finer k-mesh than the energies' moved an energy of adsorption by up to 0.03 eV (1.5%), a wider cell (where the site was the same) by 0.02 eV (0.8%), and more held layers by 0.02 eV (0.9%), where the percentages are of those energies' mean size. ", "series": ["Thermal ALD on Mo(110) with NH3, in which the metal's precursor changes", "Thermal ALD on Mo(110) from MoCp(CO)2(NO), in which the co-reactant changes", "Thermal ALD from MoCp(CO)2(NO) and NH3, in which the film or its face changes"], "conditions": "MoCp(CO)2(NO) at 10 Pa for 2 s, then NH3 at 100 Pa for 10 s, each followed by 5 s in vacuum.", "method": {"slab": "The slab was cut from the crystal at rev-vdW-DF2's lattice (a = 3.149 Å), and is 6.7 Å thick, with its lowest 50% of atoms held.", "dft": "Plane-wave PAW DFT in our DFT code. Each adsorbed fragment and each step was calculated alone on a slab about 11 to 14 Å wide. Learned potentials proposed poses and paths, and rev-vdW-DF2 gave the structures and the adsorbates' harmonic vibrations. r²SCAN+rVV10, optB88-vdW and RPBE are single points on those. optB88-vdW is close kin to rev-vdW-DF2, so their agreement shows little. RPBE has no dispersion, and can leave a molecule unbound on those structures, which acts as a false barrier to its landing, so its kinetics means little for bulky precursors.", "network": "The steps were listed by rule: the loss of each ligand, the scissions of small fragments, chosen transfers of H and of ligands, and the ways to volatile products. A step outside that list may be faster. A metal complex or silane that any of our cycles doses is taken only in the pose in which it lands, even where a step makes it on the face. Some have a form that is lower by 0.2 to about 2 eV, so such a step can be far too slow. A larger ligand breaks down only by the one or two routes that a rough search with the learned potential PET-MAD found easiest, and takes H in one order. That choice matters: for one Ru precursor, adding other cycles' carbon fragments cut the growth 7 to 600 times, and the precursor's own deposition thousands of times.", "rates": "Harmonic transition-state theory, on the adsorbates' own modes less a saddle's lowest, with those under 50 cm⁻¹ raised to that, and ideal gases with their full entropy. There's no tunnelling, and equivalent paths count once. Diffusion and a molecule's landing in its adsorbed state are assumed to have no barrier. An atom joins or leaves a solid, with no barrier, as a bare adatom. On a flat face a lone one usually lies well above the solid, so the last ligand may leave more easily at a real step or island. A metal atom can also do so with one of the face's O, as at a kink, and in a further run with one halogen. Either can give etching, which may or may not be real. Where DFT's layers of a compound film's own elements, or of Al or Zn, gather into islands, atoms also pass straight between those and the solids, which can speed etching as well as growth, though a step's values are a lone adatom's. Other atoms first have to leave theirs.", "simulation": "Our own mean-field rate equations, with 15 sites a nm² and nothing fitted to measurements, ran from the clean face for up to 100 cycles. Residues can go on building up for thousands, so even a growth that isn't marked as still changing may later fall, or stop. By-products never return, one with a metal, Si or B but no C or H leaves no faster than its vapour pressure in that functional allows (where it isn't also a reactant, and the calculated solids and 100 Pa of O2 can make it up; RPBE's is often many powers of ten above the others', and can give false etching), and the face keeps its structure. In a cycle, residues stay on top and block the face, and a solid that their chemical potentials favour is only noted. The precursor was also run by itself, on the steps that all its cycles on this face share, and once more with its metal's carbides, nitrides, oxides and phosphides free to grow and one atomic layer of the film within reach. Any carbon of its own can also become graphite, with no barrier, in a third such run, and in no other. In those three its own O, and its N except on a nitride, are crowded as its other fragments are. No other solid has a surface of its own, so the model can miss the growth of an oxide that ends a real window. The cycles ended sooner only where they repeated exactly, or were very slow to integrate. Any others are marked as still changing if their deposit varied by over 5% plus 0.005 atoms a nm² in the last 30, unless they swing. A swing's mean can depend on the time steps. Bare foreign adatoms that are under 1e-20 a site name no solid, unless the face also holds islands of them, or bare carbon chains.", "crowding": "A fragment's binding weakens as in DFT's layers of it, or of one with the same two or more atoms other than H, and steeply beyond the densest, which a small cell can make too sharp for a large ligand. Any other, and NH3, is raised by the layer's spreading pressure times its van der Waals footprint, and if it's volatile by at most its binding. Any attraction in DFT's layers is left out, unless single atoms gather into islands. A gas with a calculated vapour pressure counts as volatile above 1e-4 Pa, a sharp switch that can itself start or stop the growth. Only this cycle's own layers lend their curves, so another cycle on this face may crowd the same fragment differently. A molecule that may lie on top of the layer takes almost no room, so one that evaporates slowly can pile up past a layer. A metal complex's saddle is raised as its reactants are, and any other by the mean of its two sides. There are no hydrogen bonds between unlike species, so NH3 and H2O are hindered too much. In 5678 of our rev-vdW-DF2 calculations of a fragment or a saddle in a layer of another, made after this rule was chosen, the mean rise was 0.52 eV, and 0.80 eV by this rule, whose mean error was 0.50 eV (77% of the rises' mean size). 40% of those layers were of O, CO, Cl or F, and 75% on pure metals. A full layer can jam, since a step's products need their whole size in it, which can give a false lack of growth. Growth can be very sensitive to those sizes: making one residue 7% smaller cut one cycle's a hundredfold, and giving fragments that differ only in H their own sizes, in place of one, moved some onsets by over 200 K, in several functionals alike. The model also assumes that H crowds only H, that bare metal atoms crowd only each other, that a co-reactant's own O, N, halogen, Si, B, Al or Zn species crowd only each other (but for O beside a halide or oxide precursor), and that all the rest crowd each other. In DFT's layers those groups do crowd each other. The assumption stands in for a real layer's defects and for reactions on top of it, so the groups' amounts can add up to more than a real face holds. One further run has a single group. Where a layer was calculated in two cells, and its lone fragment binds more strongly in the wider one than in the narrower, that gain is left out, as is any smaller repulsion."}, "checks_against_measurements": ["This model missed our pass mark against published processes (70% of each outcome right, and temperatures within 50 K, better than guessing their median and 75% in order). So did an earlier version, whose cases guided its changes. It ran at its own doses, on flat faces, and is fitted to no case, but wasn't built blind to any. Growth counted, self-limited or not, at any temperature that the paper tried, unless one foreign solid stayed favoured. The figures are rev-vdW-DF2's. Its new cases are too few for a pass. Of 6 processes that grew the metal, it grew it in 3, but all of those are just old cases with one more dose. In 6 that grew an oxide or a nitride, it grew no metal, but nothing else either. For 7 precursors, its temperatures of decomposition were a mean 219 K from the published ones (42% of the absolute temperature; +162 K with its sign), or 120 K (23%; +40 K) if their carbon can become graphite, against 85 K for guessing their median. Many of the published ones are only upper bounds, and one is disputed. On the old cases, which are no test of the changes, it grew the metal in 19 of the 24 that did (RPBE in 4, and rev-vdW-DF2 in 2 if every adsorbate crowds every other), and wrongly in 3 of the 11 that didn't. It was off by 78 K (16%; +58 K) in 18 lowest reported temperatures of growth, against 47 K for guessing, and by 267 K (50%; +255 K) in 8 of decomposition, or 126 K (24%; +37 K) with graphite, against 86 K. Temperatures outside 50 to 650 °C count as those ends, and without graphite 9 of the 15 precursors didn't decompose below 650 °C. Most of the processes that grew the metal burn the ligands of Ru, Rh or Ir, and none confirms the model's growth from a chloride, or of a silicide or an aluminide.", "Against the tabulated enthalpies of 26 whole reactions of 12 precursors (halides, carbonyls and RuO₄), for each molecule of precursor, the mean absolute error was 1.57 eV (47% of the mean size) in rev-vdW-DF2, 1.59 (47%) in r²SCAN+rVV10, 1.94 (57%) in optB88-vdW and 1.76 (52%) in RPBE. Every one was too far uphill in every method, so the methods' spread doesn't show this error. VASP repeated three of them in all but RPBE, and was a further 0.05 to 0.36 eV uphill (2% to 13% of the error). In rev-vdW-DF2, 93 differences between them of over 0.3 eV (5.1 on average) were 15% off, and 95% had the right sign. So rev-vdW-DF2 missed our pass mark (0.5 eV and 15%). For 3 that burn two precursors' ligands, the mean absolute error was 5.53 eV (8.9% of the mean size) in rev-vdW-DF2, 4.46 (7.1%) in r²SCAN+rVV10, 5.67 (9.1%) in optB88-vdW and 4.88 (7.8%) in RPBE. So rev-vdW-DF2 missed our pass mark (the same).", "Against 15 barriers of small molecules on Ru, Rh, Ir and NiAl, derived from measurements (three are those of functionals that match molecular beams, one of them RPBE), the mean absolute error was 0.41 eV (46% of the mean size) in rev-vdW-DF2, 0.50 (55%) in r²SCAN+rVV10, 0.35 (39%) in optB88-vdW and 0.16 (18%) in RPBE. On average rev-vdW-DF2 put the 7 from the gas 0.56 eV (77%) too low, the 5 splittings on the surface 0.29 eV (31%) too low and the 3 recombinations 0.28 eV (22%) too high. In rev-vdW-DF2, 29 differences between them of over 0.2 eV (0.87 on average) were 58% off, and 86% had the right sign. So rev-vdW-DF2 missed our pass mark (0.2 eV and 25%, with differences under 50% off and 85% right in sign). RPBE met it. Trends between faces are barely tested. No measured case had a halogen, a precursor or a large ligand, or was on Mo or a silicide.", "Against 9 binding energies of H, O and small molecules on Ru, Rh and Ir, derived from measurements, the mean absolute error was 0.33 eV (29% of the mean size) in rev-vdW-DF2, 0.49 (43%) in r²SCAN+rVV10, 0.33 (29%) in optB88-vdW and 0.29 (25%) in RPBE. In rev-vdW-DF2, all of them were too strong. RPBE's error is mostly that of NH₃ and two alkanes, which it binds too weakly or not at all. In rev-vdW-DF2, 7 differences between them of over 0.2 eV (0.61 on average) were 25% off, and 100% had the right sign. So rev-vdW-DF2 missed our pass mark (0.2 eV and 25%, with differences under 50% off and 85% right in sign). Trends between faces are barely tested. No measured case had a halogen, a precursor or a large ligand, or was on Mo or a compound."], "this_network": {"fragments": 91, "steps": {"with a saddle": 134, "with no saddle on their lowest proposed path": 4, "with an estimated top": 7}, "layers": 18}, "how_steps_are_given": "Each functional's list is the reaction energy and the barrier (electronic, in eV), and log10 of the rate constant per second at 200, 300 and 400 °C. All are for the bare face, and count from reactants that lie apart, so crowding changes them. A rate is the constant times each reactant's coverage, and a landing's is for one site at its dose's pressure. The bonds and the prefactor are rev-vdW-DF2's, and the prefactor goes with the electronic barrier at 300 °C. The lists of fastest steps rank only scissions, chosen transfers and desorption, and not additions or most other reverse steps, which may be faster.", "cycle": {"simulation": "rev-vdW-DF2's at 500 °C", "outcome": "self-limited growth, with solid C favoured", "its last cycle's balance for each Mo atom, to two figures, without traces but with side reactions, which an endless supply of gas can make huge": "MoCp(CO)2(NO)(g) + 120 NH3(g) → Mo(s) + 4 HCN(g) + 3 CO(g) + 180 H2(g) + 57 N2(g)", "route": "One closed route along that cycle's net flows, for one unit of Mo. Others run beside it, so its net reaction needn't be the balance.", "net": {"reaction": "MoCp(CO)2(NO)(g) + 3 NH3(g) → Mo(s) + 4 HCN(g) + 3 CO(g) + 5 H2(g)", "electronic energy, and free energy at 200, 300 and 400 °C with each gas at 1 bar, in eV": {"rev-vdW-DF2": [9.32, 2.56, 1.43, 0.3], "r²SCAN+rVV10": [10.12, 3.35, 2.23, 1.1], "optB88-vdW": [8.86, 2.1, 0.97, -0.16], "RPBE": [8.47, 1.7, 0.58, -0.55]}, "agreement": "The functionals agree on the sign at 300 °C, where they differ by up to 1.65 eV, or 127% of its mean size.", "by_other_methods": {"about": "Enthalpy at 298 K, partly from measurement. The gases and the solid's free atoms are in each method, in Gaussians, with rev-vdW-DF2's vibrations. The atoms condense by their elements' measured enthalpies of sublimation (CRC Handbook, 2000), and a compound forms from its elements in rev-vdW-DF2. It has no spin–orbit coupling, whose lowering of a heavy atom would put deposition further downhill. No rate or simulation uses it. Against the tabulated enthalpies of 12 reductions of gaseous halides and oxides by H₂, the mean absolute error was 0.46 eV (20% of the mean size) in ωB97M-V, 0.55 (23%) in ωB97M(2) and 0.35 (15%) in CCSD(T). So ωB97M-V missed our pass mark (0.5 eV and 15%). On the 26 reactions by which the slabs' methods were checked, the mean absolute error was 0.72 eV (21% of the mean size) in ωB97M-V, 0.85 (25%) in ωB97M(2) and 0.32 (9.4%) in CCSD(T). On the 3 that burn ligands, the mean absolute error was 1.68 eV (2.7% of the mean size) in ωB97M-V, 1.68 (2.7%) in ωB97M(2) and 0.32 (2.1%) in CCSD(T) (on the 1 that gave a value). No scored case had Rh or Ir.", "enthalpy_at_25_°C_eV": {"CCSD(T)": 5.57, "ωB97M-V": 5.42, "ωB97M(2)": 6.23}}}, "doses": [{"dose": "MoCp(CO)2(NO)", "sum": "MoCp(CO)2(NO)(g) → Mo(s) + 3 CO(g) + 5/2 H2(g) + 2 C2* + N*", "steps": [{"step": "MoCp(CO)2(NO)(g) → MoCp(CO)2(NO)*", "rev-vdW-DF2": [-6.14, 0.0, 3.7, 3.7, 3.6], "r²SCAN+rVV10": [-6.77, 0.0, 3.7, 3.7, 3.6], "optB88-vdW": [-5.96, 0.0, 3.7, 3.7, 3.6], "RPBE": [-3.51, 0.0, 3.7, 3.7, 3.6]}, {"step": "MoCp(CO)2(NO)* → MoCpN(CO)2* + O*, with no saddle by assumption", "note": "Many starts of MoCp(CO)2(NO)* fell apart as they relaxed on the learned potential PET-MAD, so the simulation lets it split and rejoin with no saddle, beside any path that has one. DFT didn't test that.", "reaction_energy_eV": {"rev-vdW-DF2": -3.84, "r²SCAN+rVV10": -4.08, "optB88-vdW": -3.86, "RPBE": -3.71}}, {"step": "MoCpN(CO)2* → MoCpN(CO)* + CO*", "rev-vdW-DF2": [0.58, 1.05, 2.3, 4.2, 5.6], "r²SCAN+rVV10": [0.51, 1.08, 2.0, 4.0, 5.4], "optB88-vdW": [0.52, 1.01, 2.7, 4.6, 5.9], "RPBE": [0.33, 0.98, 3.0, 4.9, 6.1], "bonds_at_the_saddle": "Mo–C 2.70 Å", "log10_prefactor": 13.5}, {"step": "MoCpN(CO)* → MoCpN* + CO*", "rev-vdW-DF2": [0.7, 0.82, 4.5, 6.0, 7.1], "r²SCAN+rVV10": [0.72, 0.92, 3.4, 5.2, 6.4], "optB88-vdW": [0.74, 0.75, 5.2, 6.7, 7.7], "RPBE": [0.97, 0.97, 4.1, 5.8, 7.0], "bonds_at_the_saddle": "Mo–C 2.83 Å", "log10_prefactor": 13.2}, {"step": "MoCpN* → MoN* + (Cp)*", "rev-vdW-DF2": [0.29, 0.82, 3.9, 5.4, 6.5], "r²SCAN+rVV10": [0.32, 0.87, 3.4, 5.0, 6.2], "optB88-vdW": [0.32, 0.86, 3.5, 5.1, 6.3], "RPBE": [0.32, 0.91, 2.9, 4.6, 5.9], "bonds_at_the_saddle": "Mo–C 3.71 Å", "log10_prefactor": 12.6}, {"step": "(Cp)* → CHCHCHCHCH*", "rev-vdW-DF2": [-0.53, 0.63, 6.7, 7.8, 8.6], "r²SCAN+rVV10": [-0.61, 0.65, 6.6, 7.7, 8.5], "optB88-vdW": [-0.52, 0.66, 6.4, 7.6, 8.4], "RPBE": [-0.46, 0.69, 6.2, 7.4, 8.2], "bonds_at_the_saddle": "C–C 2.00 Å", "log10_prefactor": 13.4}, {"step": "CHCHCHCHCH* → CHCHCCHCH* + H*", "rev-vdW-DF2": [-0.44, 0.43, 10.5, 11.0, 11.4], "r²SCAN+rVV10": [-0.53, 0.4, 10.7, 11.2, 11.6], "optB88-vdW": [-0.42, 0.48, 9.9, 10.5, 11.0], "RPBE": [-0.38, 0.49, 9.8, 10.5, 10.9], "bonds_at_the_saddle": "C–H 1.54 Å", "log10_prefactor": 14.8}, {"step": "CHCHCCHCH* → CHCHC* + C2H2*", "rev-vdW-DF2": [-0.74, 0.59, 7.0, 8.1, 8.9], "r²SCAN+rVV10": [-0.89, 0.61, 6.8, 7.9, 8.7], "optB88-vdW": [-0.68, 0.65, 6.4, 7.6, 8.4], "RPBE": [-0.75, 0.61, 6.9, 8.0, 8.8], "bonds_at_the_saddle": "C–C 1.98 Å", "log10_prefactor": 13.3}, {"step": "CHCHC* → CHC* + CH*", "rev-vdW-DF2": [-0.91, 0.38, 9.2, 9.9, 10.3], "r²SCAN+rVV10": [-1.03, 0.37, 9.4, 10.0, 10.4], "optB88-vdW": [-0.91, 0.4, 9.0, 9.7, 10.2], "RPBE": [-0.94, 0.39, 9.2, 9.8, 10.3], "bonds_at_the_saddle": "C–C 1.86 Å", "log10_prefactor": 13.2}, {"step": "C2H2* → CHC* + H*", "rev-vdW-DF2": [-0.03, 1.07, 3.5, 5.3, 6.5], "r²SCAN+rVV10": [-0.08, 1.12, 3.0, 4.8, 6.1], "optB88-vdW": [-0.01, 1.1, 3.2, 5.0, 6.3], "RPBE": [0.01, 1.12, 3.0, 4.9, 6.2], "bonds_at_the_saddle": "C–H 1.69 Å", "log10_prefactor": 14.7}, {"step": "CHC* → C2* + H*", "times": "2", "rev-vdW-DF2": [-0.15, 1.0, 3.8, 5.5, 6.6], "r²SCAN+rVV10": [-0.21, 1.02, 3.6, 5.3, 6.5], "optB88-vdW": [-0.14, 1.05, 3.3, 5.1, 6.3], "RPBE": [-0.1, 1.05, 3.3, 5.0, 6.3], "bonds_at_the_saddle": "C–H 1.39 Å", "log10_prefactor": 14.3}, {"step": "MoN* → Mo* + N*", "rev-vdW-DF2": [0.04, 0.52, 7.6, 8.5, 9.2], "r²SCAN+rVV10": [0.01, 0.5, 7.8, 8.7, 9.4], "optB88-vdW": [0.0, 0.49, 7.9, 8.8, 9.4], "RPBE": [-0.03, 0.49, 7.9, 8.8, 9.4], "bonds_at_the_saddle": "Mo–N 2.98 Å", "log10_prefactor": 13.1}, {"step": "CH* → C* + H*", "rev-vdW-DF2": [-0.01, 1.11, 2.3, 4.2, 5.5], "r²SCAN+rVV10": [-0.03, 1.18, 1.5, 3.5, 4.9], "optB88-vdW": [0.04, 1.17, 1.6, 3.6, 5.0], "RPBE": [0.16, 1.24, 0.9, 3.0, 4.5], "bonds_at_the_saddle": "C–H 1.53 Å", "log10_prefactor": 13.9}, {"step": "C* + O* → CO*", "rev-vdW-DF2": [1.73, 2.56, -13.8, -9.0, -5.7], "r²SCAN+rVV10": [1.88, 2.79, -16.1, -11.0, -7.4], "optB88-vdW": [1.71, 2.54, -13.5, -8.8, -5.5], "RPBE": [1.4, 2.42, -12.3, -7.8, -4.7], "bonds_at_the_saddle": "C–O 1.88 Å", "log10_prefactor": 13.5}, {"step": "CO* → CO(g)", "times": "3", "rev-vdW-DF2": [1.97, 1.97, -4.7, -1.1, 1.4], "r²SCAN+rVV10": [2.17, 2.17, -6.7, -2.8, -0.1], "optB88-vdW": [1.91, 1.91, -4.0, -0.5, 1.8], "RPBE": [1.45, 1.45, 0.9, 3.5, 5.3], "log10_prefactor": 16.2}, {"step": "2 H* → H2*, with no saddle by assumption", "times": "5/2", "note": "Many starts of H2* fell apart as they relaxed on the learned potential PET-MAD, so the simulation lets it split and rejoin with no saddle, beside any path that has one. DFT didn't test that.", "reaction_energy_eV": {"rev-vdW-DF2": 1.01, "r²SCAN+rVV10": 1.13, "optB88-vdW": 0.99, "RPBE": 0.95}}, {"step": "H2* → H2(g)", "times": "5/2", "rev-vdW-DF2": [0.4, 0.4, 10.5, 11.1, 11.6], "r²SCAN+rVV10": [0.49, 0.49, 9.5, 10.3, 10.9], "optB88-vdW": [0.35, 0.35, 11.0, 11.6, 11.9], "RPBE": [0.21, 0.21, 12.6, 12.8, 13.0], "log10_prefactor": 14.7}, {"step": "Mo* → Mo(s)", "reaction_energy_eV": {"rev-vdW-DF2": -1.12, "r²SCAN+rVV10": -1.18, "optB88-vdW": -1.03, "RPBE": -0.99}}]}, {"dose": "NH3", "sum": "3 NH3(g) + 2 C2* + N* → 4 HCN(g) + 5/2 H2(g)", "steps": [{"step": "NH3(g) → NH3*", "times": "3", "rev-vdW-DF2": [-1.12, 0.0, 5.3, 5.2, 5.2], "r²SCAN+rVV10": [-1.21, 0.0, 5.3, 5.2, 5.2], "optB88-vdW": [-1.12, 0.0, 5.3, 5.2, 5.2], "RPBE": [-0.67, 0.0, 5.3, 5.2, 5.2]}, {"step": "C2* → 2 C*", "times": "2", "rev-vdW-DF2": [0.13, 1.78, -5.2, -2.0, 0.3], "r²SCAN+rVV10": [0.1, 1.82, -5.6, -2.3, 0.1], "optB88-vdW": [0.21, 1.78, -5.1, -1.9, 0.4], "RPBE": [0.35, 1.74, -4.7, -1.5, 0.7], "bonds_at_the_saddle": "C–C 2.06 Å", "log10_prefactor": 13.7}, {"step": "NH3* → NH2* + H*", "times": "3", "rev-vdW-DF2": [-0.83, 0.76, 5.8, 6.9, 7.7], "r²SCAN+rVV10": [-0.9, 0.78, 5.7, 6.8, 7.6], "optB88-vdW": [-0.82, 0.82, 5.2, 6.4, 7.3], "RPBE": [-0.65, 0.92, 4.1, 5.5, 6.5], "bonds_at_the_saddle": "N–H 1.33 Å", "log10_prefactor": 13.6}, {"step": "NH2* → NH* + H*", "times": "3", "rev-vdW-DF2": [-0.92, 0.52, 9.3, 10.0, 10.5], "r²SCAN+rVV10": [-1.03, 0.5, 9.5, 10.1, 10.6], "optB88-vdW": [-0.89, 0.59, 8.5, 9.3, 9.9], "RPBE": [-0.81, 0.62, 8.2, 9.1, 9.7], "bonds_at_the_saddle": "N–H 1.27 Å", "log10_prefactor": 14.5}, {"step": "NH* → H* + N*", "times": "3", "rev-vdW-DF2": [-0.2, 1.16, 2.6, 4.5, 5.9], "r²SCAN+rVV10": [-0.25, 1.21, 2.1, 4.1, 5.5], "optB88-vdW": [-0.2, 1.22, 2.0, 4.0, 5.4], "RPBE": [-0.2, 1.19, 2.4, 4.3, 5.7], "bonds_at_the_saddle": "N–H 1.30 Å", "log10_prefactor": 14.8}, {"step": "C* + N* → CN*", "times": "4", "rev-vdW-DF2": [0.51, 1.96, -7.7, -4.1, -1.5], "r²SCAN+rVV10": [0.58, 2.09, -9.1, -5.2, -2.5], "optB88-vdW": [0.52, 1.95, -7.5, -4.0, -1.4], "RPBE": [0.43, 1.84, -6.4, -3.0, -0.6], "bonds_at_the_saddle": "C–N 1.88 Å", "log10_prefactor": 13.2}, {"step": "CN* + H* → HCN*", "times": "4", "rev-vdW-DF2": [0.12, 1.24, 0.5, 2.8, 4.4], "r²SCAN+rVV10": [0.18, 1.32, -0.4, 2.1, 3.8], "optB88-vdW": [0.11, 1.25, 0.4, 2.7, 4.3], "RPBE": [0.08, 1.24, 0.5, 2.8, 4.4], "bonds_at_the_saddle": "C–H 1.65 Å", "log10_prefactor": 13.7}, {"step": "HCN* → HCN(g)", "times": "4", "rev-vdW-DF2": [3.36, 3.36, -18.3, -12.1, -7.8], "r²SCAN+rVV10": [3.65, 3.65, -21.4, -14.7, -10.0], "optB88-vdW": [3.23, 3.23, -16.9, -11.0, -6.8], "RPBE": [2.58, 2.58, -9.9, -5.2, -1.9], "log10_prefactor": 17.4}, {"step": "2 H* → H2*, with no saddle by assumption", "times": "5/2", "values": "as above"}, {"step": "H2* → H2(g)", "times": "5/2", "values": "as above"}]}]}, "competing_reactions": {"fastest_steps_of_each_reactant_and_ligand": {"MoCp(CO)2(NO)*": [{"step": "MoCp(CO)2(NO)* → MoCpN(CO)2* + O*, with no saddle by assumption", "values": "as above"}, {"step": "MoCp(CO)2(NO)* → MoCp(CO)(NO)* + CO*", "rev-vdW-DF2": [-0.04, 0.55, 7.5, 8.5, 9.2], "r²SCAN+rVV10": [-0.13, 0.54, 7.6, 8.6, 9.3], "optB88-vdW": [-0.08, 0.53, 7.6, 8.6, 9.3], "RPBE": [-0.17, 0.59, 7.0, 8.1, 8.9], "bonds_at_the_saddle": "Mo–C 2.58 Å", "log10_prefactor": 13.3}, {"step": "MoCp(CO)2(NO)* → MoCp(CO)2* + NO*", "rev-vdW-DF2": [-0.37, 0.52, 7.4, 8.3, 9.0], "r²SCAN+rVV10": [-0.49, 0.51, 7.4, 8.4, 9.0], "optB88-vdW": [-0.37, 0.53, 7.2, 8.2, 8.9], "RPBE": [-0.38, 0.55, 7.0, 8.0, 8.7], "bonds_at_the_saddle": "Mo–O 2.92 Å", "log10_prefactor": 12.8}, {"step": "MoCp(CO)2(NO)* → MoCp(CO)2(NO)(g)", "rev-vdW-DF2": [6.14, 6.14, -44.8, -33.3, -25.3], "r²SCAN+rVV10": [6.77, 6.77, -51.5, -38.9, -30.0], "optB88-vdW": [5.96, 5.96, -42.8, -31.7, -23.9], "RPBE": [3.51, 3.51, -16.7, -10.2, -5.6], "log10_prefactor": 20.7}], "NH3*": [{"step": "NH3* + N* → NH2* + NH*", "rev-vdW-DF2": [-0.63, 0.58, 7.3, 8.1, 8.7], "r²SCAN+rVV10": [-0.65, 0.62, 7.0, 7.8, 8.4], "optB88-vdW": [-0.62, 0.6, 7.1, 7.9, 8.5], "RPBE": [-0.45, 0.7, 6.1, 7.1, 7.8], "bonds_at_the_saddle": "N–H 1.22 Å, N–H 1.45 Å", "log10_prefactor": 13.2}, {"step": "NH3* → NH2* + H*", "values": "as above"}, {"step": "NH3* → NH3(g)", "rev-vdW-DF2": [1.12, 1.12, 4.3, 6.2, 7.5], "r²SCAN+rVV10": [1.21, 1.21, 3.3, 5.4, 6.8], "optB88-vdW": [1.12, 1.12, 4.3, 6.2, 7.4], "RPBE": [0.67, 0.67, 9.1, 10.2, 10.8], "log10_prefactor": 16.0}], "(Cp)*": [{"step": "(Cp)* → CHCHCHCHCH*", "values": "as above"}, {"step": "(Cp)* → cyclo[CCHCHCHCH]* + H*", "rev-vdW-DF2": [-0.31, 0.75, 6.2, 7.3, 8.2], "r²SCAN+rVV10": [-0.41, 0.75, 6.2, 7.4, 8.2], "optB88-vdW": [-0.29, 0.8, 5.7, 6.9, 7.8], "RPBE": [-0.27, 0.78, 5.9, 7.1, 8.0], "bonds_at_the_saddle": "C–H 1.51 Å", "log10_prefactor": 14.0}], "CO*": [{"step": "CO* → C* + O*", "rev-vdW-DF2": [-1.73, 0.83, 3.9, 5.4, 6.4], "r²SCAN+rVV10": [-1.88, 0.9, 3.1, 4.7, 5.8], "optB88-vdW": [-1.71, 0.82, 4.0, 5.4, 6.4], "RPBE": [-1.4, 1.03, 1.8, 3.6, 4.9], "bonds_at_the_saddle": "C–O 1.88 Å", "log10_prefactor": 12.7}, {"step": "CO* → CO(g)", "values": "as above"}], "NO*": [{"step": "NO* → N* + O*", "note": "Its lowest proposed path had no saddle. Any further barrier is the height of a pose on that path over the lowest one.", "rev-vdW-DF2": [-3.16, 0.0, 13.0, 13.1, 13.1], "r²SCAN+rVV10": [-3.37, 0.0, 13.0, 13.1, 13.1], "optB88-vdW": [-3.22, 0.0, 13.0, 13.1, 13.1], "RPBE": [-3.12, 0.0, 13.0, 13.1, 13.1], "log10_prefactor": 13.1}, {"step": "NO* → NO(g)", "rev-vdW-DF2": [3.82, 3.82, -23.5, -16.5, -11.5], "r²SCAN+rVV10": [3.96, 3.96, -24.9, -17.7, -12.6], "optB88-vdW": [3.8, 3.8, -23.2, -16.2, -11.4], "RPBE": [2.97, 2.97, -14.3, -8.9, -5.1], "log10_prefactor": 17.2}]}, "the_precursor_alone": {"about": "One dose and purge of the precursor on the clean face at 400 °C, in rev-vdW-DF2's simulation.", "gases_given_off_less_taken_up_per_nm2": {"MoCp(CO)2(NO)(g)": -2.1, "CO(g)": 1.9, "H2(g)": 0.34, "N2(g)": 0.014, "HCN(g)": 0.0063}, "left_on_each_nm2": {"O*": 2.4, "MoCpN(CO)*": 1.9, "C2*": 0.4, "C*": 0.21, "N*": 0.11}, "one_of_its_routes": "MoCp(CO)2(NO)(g) → MoCpN(CO)* + CO(g) + O*", "steps": [{"step": "MoCp(CO)2(NO)(g) → MoCp(CO)2(NO)*", "values": "as above"}, {"step": "MoCp(CO)2(NO)* → MoCpN(CO)2* + O*, with no saddle by assumption", "values": "as above"}, {"step": "MoCpN(CO)2* → MoCpN(CO)* + CO*", "values": "as above"}, {"step": "CO* → CO(g)", "values": "as above"}]}, "by_thermodynamics": {"about": "Each reactant's most favourable overall reaction by itself or with the film, whatever its rate, among the calculated solids and this network's gases, by rev-vdW-DF2's free energy at 300 °C.", "MoCp(CO)2(NO)": {"reaction": "33/2 Mo(s) + MoCp(CO)2(NO)(g) → 7 Mo2C(s) + Mo2N(s) + 3/2 MoO2(s) + 5/2 H2(g)", "electronic energy, and free energy at 200, 300 and 400 °C with each gas at 1 bar, in eV": {"rev-vdW-DF2": [-10.91, -11.78, -11.79, -11.84], "r²SCAN+rVV10": [-10.81, -11.68, -11.7, -11.74], "optB88-vdW": [-10.86, -11.73, -11.75, -11.79], "RPBE": [-6.62, -7.49, -7.5, -7.54]}, "agreement": "The functionals agree on the sign at 300 °C, where they differ by up to 4.29 eV, or 40% of its mean size."}, "NH3": {"reaction": "2 Mo(s) + NH3(g) → Mo2N(s) + 3/2 H2(g)", "electronic energy, and free energy at 200, 300 and 400 °C with each gas at 1 bar, in eV": {"rev-vdW-DF2": [-0.29, -0.78, -0.82, -0.86], "r²SCAN+rVV10": [-0.12, -0.61, -0.64, -0.69], "optB88-vdW": [-0.35, -0.84, -0.88, -0.92], "RPBE": [0.37, -0.12, -0.16, -0.2]}, "agreement": "The functionals agree on the sign at 300 °C, where they differ by up to 0.72 eV, or 115% of its mean size."}}, "decomposition_in_the_gas": {"method": "Single points in Gaussian bases in our DFT code, on PBE0-D3(BJ) structures, for the single steps that a search with the learned potential OrbMol-v2 found likeliest. Saddles have transition-state theory's rates, and bonds that break without one a ceiling, from rejoining at every collision. The rates are for 10 Pa of the vapour in 100 Pa of N2, and are forward ones alone, so less is lost where the products rejoin. Surfaces, chains and routes of several steps aren't counted, and can be far faster. Against 5 measured rates of silanes' and aluminium alkyls' eliminations at high pressure, the rates were off by a mean factor of 18.1 in ωB97M-V, 19.8 in PBE0-D3(BJ) and 86.0 in r²SCAN-D4. As free-energy barriers, in ωB97M-V, 8 differences between them of over 0.2 eV (0.68 on average) were 29% off, and 100% had the right sign. So ωB97M-V missed our pass mark (tenfold, with differences under 50% off and 85% right in sign). No transition metal's rate was checked, nor the slowing at low pressure. These rates aren't in the simulation.", "MoCp(CO)2(NO)": {"fastest_at_400_°C": "MoCp(CO)2(NO) → MoCp(CO)(NO) + CO", "log10 of a ceiling on the calculated channels' forward rate per second at 200, 300 and 400 °C": {"ωB97M-V": [-3.8, 0.0, 2.7], "PBE0-D3(BJ)": [-7.1, -2.7, 0.4], "r²SCAN-D4": [-8.1, -3.5, -0.3], "ωB97M(2)": [-5.1, -1.0, 1.8], "CCSD(T)": [-4.5, -0.5, 2.2]}}, "NH3": {"fastest_at_400_°C": "NH3 → NH2 + H", "log10 of a ceiling on the calculated channels' forward rate per second at 200, 300 and 400 °C": {"ωB97M-V": [-38.2, -29.6, -23.6], "PBE0-D3(BJ)": [-36.8, -28.6, -22.7], "r²SCAN-D4": [-36.3, -28.1, -22.3], "ωB97M(2)": [-38.4, -29.8, -23.8], "CCSD(T)": [-37.9, -29.4, -23.5]}}}}, "simulated_growth": {"about": "Simulated every 25 °C. Growth is the metal's atoms a nm² in the last cycle, and counts from 0.15. It's unlimited, as in chemical vapour deposition, if it's over 30 or if a dose of the precursor by itself still deposits over a quarter as much after 200 to 1,900 s of it, on the shared steps, which lack any traps or routes that this cycle's add. That deposit may then still be changing, by tenfold or more. What one reactant deposits otherwise is named at about that share, and etching is a net loss of the metal. Such rates assume an endless supply of gas. Self-limited growth needn't be saturated, since the cycle may clear the residues that stop a reactant by itself. A window is where growth is self-limited, the metal's share of the deposit is within 9 at.% of the film's, the precursor doesn't go on depositing with its residues, and no foreign solid is named. One is named only if it's favoured at the end of every dose (in unlimited growth, of the precursor's), among the elements and the incomplete set of compounds, nearly all binary, that were calculated. The face also has to hold over one atom a nm² of each of its foreign elements, even if only in whole ligands, so a solid may be favoured within a window too. Of several, the one that gains most for each of its atoms is named, though another may be more stable. Wherever growth passed those tests as self-limited, up to five cycles were also run with the precursor's dose 100 times as long, and likewise with that of any co-reactant with Al or Zn. The precursor's part of a deposit is its metal, and that co-reactant's is all the rest. Unless that part was then under 4.5 atoms a nm², or under 7.5 times the usual growth, whole runs followed with the dose 10 and 100 times as long, and one that swings gives its mean. A rise from one length to the next is steep if each usual dose's length adds over 0.15 atoms a nm², and over a quarter of the usual growth. Growth doesn't count as self-limited where that part passes 45 atoms a nm² (80 for the precursor on a metal, with a co-reactant of Si or B, or with one of Al or Zn where the precursor alone deposits under 0.15) with or after a steep rise, even if it then levels off. Where the hundredfold dose gave under 45, but over 13.5 and over 22.5 times the usual growth, a dose 1,000 times as long was run too, which counts only if its own rise is steep. All those runs start from the clean face, which a longer dose can poison sooner, so a rise can be missed. The amounts are given up to 400 °C, and not for the further runs. All four functionals put every checked deposition from a halide, a carbonyl or RuO4 too far uphill, by about half of its enthalpy's mean size, so a lack of growth, or etching, may be false even where they agree.", "doubt": "The precursor's carbon has no sink in the model's main runs, so any that stays shuts the face, and limits the growth by assumption. A lack of deposition by the precursor alone, or a window's upper end, is therefore no sign that it's stable. In the other limit, if its carbon can also become graphite with no barrier, which may be too easy, the precursor alone first goes on depositing at 575 °C in rev-vdW-DF2. Only bare C atoms and chains become graphite, so any other fragments can jam the face, and delay that by over 100 K.", "rev-vdW-DF2": {"outcomes": {"50 to 475 °C": "no growth of Mo, with solid C favoured", "500 °C": "self-limited growth, with solid C favoured", "525 to 650 °C": "self-limited growth, with solid MoC favoured"}, "°C": [100, 150, 200, 250, 300, 350, 400], "Mo in a cycle": [0, 0, 0, 0, 0, 0, 0.08], "Mo from the precursor alone, with no sink for its carbon": [0, 0, 0, 0, 0, 0, 0], "Mo from the precursor alone, if its residues can form solids, and its carbon graphite, with no barrier": [0, 0, 0, 0, 0, 0, 0], "C left in broken ligands by its first dose": [0, 0, 0, 0, 0.03, 0.19, 1.0], "at_400_°C_where_the_cycles_give_no_growth": {"left_on_each_nm2": {"N*": 8.6, "C2*": 5.4, "O*": 1.9, "C*": 0.78}}}, "r²SCAN+rVV10": {"outcomes": {"50 to 475 °C": "no growth of Mo, with solid C favoured", "500 to 550 °C": "self-limited growth, with solid C favoured", "575 to 650 °C": "self-limited growth, with solid MoC favoured"}, "°C": [100, 150, 200, 250, 300, 350, 400], "Mo in a cycle": [0, 0, 0, 0, 0, 0, 0], "Mo from the precursor alone, with no sink for its carbon": [0, 0, 0, 0, 0, 0, 0], "Mo from the precursor alone, if its residues can form solids, and its carbon graphite, with no barrier": [0, 0, 0, 0, 0, 0, 0], "C left in broken ligands by its first dose": [0, 0, 0, 0, 0.0051, 0.04, 0.24], "at_400_°C_where_the_cycles_give_no_growth": {"left_on_each_nm2": {"N*": 10, "O*": 3.5, "MoCpN(CO)*": 1.7, "C2*": 0.65}, "most_limiting_step": "C* + N* → CN*, in the dose and purge of NH3. Its barrier on the bare face is 2.09 eV. Made ten times faster both ways, it raises the growth a few cycles later from 5.7e-05 to 0.087, the most of 1 tried that pile up no residue. Over the last 20 of 200 more cycles the mean growth is 0.024 with that haste, and 6.8e-07 without."}}, "optB88-vdW": {"outcomes": {"50 to 425 °C": "no growth of Mo, with solid C favoured", "450 to 575 °C": "self-limited growth, with solid C favoured", "600 to 650 °C": "self-limited growth, with solid MoC favoured"}, "°C": [100, 150, 200, 250, 300, 350, 400], "Mo in a cycle": [0, 0, 0, 0, 0, 0.038, 0.11], "Mo from the precursor alone, with no sink for its carbon": [0, 0, 0, 0, 0, 0, 0], "Mo from the precursor alone, if its residues can form solids, and its carbon graphite, with no barrier": [0, 0, 0, 0, 0, 0, 0], "C left in broken ligands by its first dose": [0, 0, 0, 0, 0.039, 0.21, 0.89], "at_400_°C_where_the_cycles_give_no_growth": {"left_on_each_nm2": {"N*": 8.1, "C2*": 5.5, "O*": 1.4, "C*": 1.2}, "most_limiting_step": "NH3* → NH2* + H*, in the dose and purge of NH3. Its barrier on the bare face is 0.82 eV. Made ten times faster both ways, it raises the growth a few cycles later from 0.11 to 0.16, the most of 30 tried that pile up no residue. Over the last 20 of 200 more cycles the mean growth is 0.17 with that haste, and 0.11 without."}}, "RPBE": {"outcomes": {"50 to 75 °C": "no growth of Mo, with solid Mo2C favoured", "100 to 650 °C": "no growth of Mo, with solid C favoured"}, "°C": [100, 150, 200, 250, 300, 350, 400], "Mo in a cycle": [0, 0, 0, 0, 0, 0, 0], "Mo from the precursor alone, with no sink for its carbon": [0, 0, 0, 0, 0, 0, 0], "Mo from the precursor alone, if its residues can form solids, and its carbon graphite, with no barrier": [0, 0, 0, 0, 0, 0, 0], "still_changing_in_the_last_cycle": "400 °C", "C left in broken ligands by its first dose": [0, 0, 0, 0.0097, 0.096, 0.54, 2.1], "at_400_°C_where_the_cycles_give_no_growth": {"left_on_each_nm2": {"N*": 7.8, "C2*": 6.7, "C*": 0.55, "O*": 0.084}, "most_limiting_step": "The face is still slowly filling with C and N, of which the doses remove less than they bring."}}, "rev-vdW-DF2, if every adsorbate crowds every other": {"50 to 650 °C": "no growth of Mo, with solid C favoured"}}, "one_simulated_cycle": {"about": "Cycle 9 of rev-vdW-DF2's simulation at 500 °C, on each nm². Only the largest amounts are given.", "doses": [{"dose": "MoCp(CO)2(NO)", "gases_given_off_less_taken_up": {"CO(g)": 0.46, "H2(g)": 0.38, "MoCp(CO)2(NO)(g)": -0.15, "N2(g)": 0.13}, "left_after_its_purge": {"N*": 7.6, "C2*": 6.5, "C*": 1.2}}, {"dose": "NH3", "gases_given_off_less_taken_up": {"H2(g)": 26, "NH3(g)": -18, "N2(g)": 8.5, "HCN(g)": 0.61}, "left_after_its_purge": {"N*": 7.7, "C2*": 5.9, "C*": 1.8}}]}, "simulated_window_up_to_400_°C": {"rev-vdW-DF2": "none", "r²SCAN+rVV10": "none", "optB88-vdW": "none", "RPBE": "none", "agreement": "No functional has one.", "rev-vdW-DF2, if every adsorbate crowds every other": "none"}}